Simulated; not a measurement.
{"formula": "CsWOBr4", "space_group": "C2", "property": "a calculation that gave no result", "of": {"calculation": "magnetocrystalline anisotropy", "settings": {"functional": "r2SCAN", "self-consistent": false}}, "method": {"name": "magnetocrystalline anisotropy, for the crystal as relaxed in r²SCAN+U+rVV10 (U = 3 eV on W)", "program": "dft"}, "notes": ["The remaining notes are on the crystal's structure and ground state.", "The magnetic orders were compared without spin–orbit coupling, which is strong on W, and can change which is lowest.", "r²SCAN+U+rVV10 can choose the wrong magnetic order, or give one to a crystal that really has none.", "A U can give moments to a compound with one d electron that really has none, as it does the metal SrVO₃, and VO₂, whose ions really pair."], "caution": "The crystal's structure or ground state is in some doubt; see the notes after the results.", "structure": {"cell": {"a": 13.082, "b": 3.942, "c": 8.457, "beta": 110.6}, "sites": [["Cs", "2a", 0, 0, 0], ["W", "2b", 0, 0.5757, 0.5], ["O", "2b", 0, 0.0185, 0.5], ["Br", "4c", 0.1386, 0.496, 0.3592], ["Br", "4c", 0.1522, 0.5035, 0.7858]], "relaxed_in": "r²SCAN+U+rVV10 (U = 3 eV on W)", "starting_structure": "a calculated one, made by putting other elements into a structure from the Materials Project or the Crystallography Open Database and relaxing it with the learned potential PET-OMat"}, "ground_state": {"method": "r²SCAN+U+rVV10", "program": "dft", "energy_above_hull_meV_per_atom": 34, "magnetic_order": "antiferromagnetic", "kind_of_order_is_decided_in_this_method": false}, "notes_on_the_results": {"notes": ["The anisotropy is not settled, since second variation couldn't be solved, and self-consistent runs alone aren't made for an order of so low a symmetry. The finest k-mesh has 40 points, with a smearing of 0.05 eV.", "The remaining notes are on the crystal's structure and ground state.", "The crystal's strongest bonds, judged by their lengths, formed layers before its relaxation, and now form a three-dimensional network.", "The magnetic order is undecided, since the lowest states are too close to rank with confidence.", "The gap depends on the order: in r²SCAN+U+rVV10 and on the same k-points, another state, with a net moment of 1.0 μB per formula unit, has a gap that is 0.16 eV narrower.", "The gap in r²SCAN+U+rVV10 may be too narrow, but a U on Mo or W can also open a gap in a crystal that is really a metal."]}, "run_times": {"this_calculation": ["r²SCAN single point with force-theorem magnetic anisotropy, stopped by an error (14 atoms, 36 k-points, spin-polarised): 49 s on 16 vCPUs (Intel Xeon).", "r²SCAN single point, 2 runs (14 atoms, spin-polarised): 58 s (36 k-points) and 79 s (40 k-points) on 4 vCPUs (Intel Xeon).", "pymatgen, Ewald sums of magnetic dipoles: 1 s on 4 vCPUs (AMD EPYC).", "Together these used 22 vCPU-minutes."]}}